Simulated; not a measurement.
{"formula": "Sr2NiRhO5", "space_group": "Cc", "property": "electric field gradients and quadrupole couplings", "method": {"name": "r²SCAN+U (U = 2.4 eV on Ni)", "program": "our DFT code", "known_error": "In our tests on 74 crystals, none a known magnet or with a U, 83 quadrupole couplings lay typically 10% from the measured ones, but small ones can be far off, and in four salts with nearly degenerate d orbitals Fe's Mössbauer splittings were mostly 1.6 to 3 times too large."}, "notes": ["The gradients are for atoms at rest. Vzz is the tensor's principal value of largest size. A coupling is the size of eQVzz/h, for the isotope's tabulated quadrupole moment Q (Stone, IAEA, INDC(NDS)-0833, 2021). A site's number counts its element's sites in the structure's order.", "The gradient at Ni is less sure than the known error says. In our repeats of gradients over 0.3 × 10²¹ V/m² that passed our other checks, our DFT code's and VASP's sizes differed by over a quarter at 17 of 48 sites of Ni and 12 of 44 of Ir, against 4% of all others.", "The gradients are those of the magnetic state, whose order, uneven filling of the orbitals or slight distortion can give a site a gradient or an asymmetry that the structure's symmetry forbids. Where it makes a site's atoms differ, the largest is given. An NQR line leaves out the hyperfine field of that order, which would split it.", "The remaining notes are on the crystal's structure and ground state.", "r²SCAN+U can choose the wrong magnetic order, or give one to a crystal that really has none.", "With a U, an order of the d orbitals can distort a crystal far more than it really does."], "caution": "Some of these results are doubtful; see the notes after them.", "values": {"sites": {"Sr1": {"Vzz_1e21_V_per_m2": -12.3, "asymmetry": 0.32, "isotope": "87Sr", "quadrupole_coupling_size_MHz": 90.7, "highest_NQR_line_MHz": 15.0}, "Sr2": {"Vzz_1e21_V_per_m2": -4.05, "asymmetry": 0.33, "isotope": "87Sr", "quadrupole_coupling_size_MHz": 29.8, "highest_NQR_line_MHz": 4.93}, "Ni": {"Vzz_1e21_V_per_m2": -6.06, "asymmetry": 0.87, "isotope": "61Ni", "quadrupole_coupling_size_MHz": 23.7, "highest_NQR_line_MHz": 13.3}, "Rh": {"Vzz_1e21_V_per_m2": 8.54, "asymmetry": 0.52}, "O1": {"Vzz_1e21_V_per_m2": -9.19, "asymmetry": 0.86, "Vzz_axis": "along b", "isotope": "17O", "quadrupole_coupling_size_MHz": 5.69, "highest_NQR_line_MHz": 1.54}, "O2": {"Vzz_1e21_V_per_m2": 10.8, "asymmetry": 0.4, "Vzz_axis": "towards a neighbouring Rh", "isotope": "17O", "quadrupole_coupling_size_MHz": 6.69, "highest_NQR_line_MHz": 1.95}, "O3": {"Vzz_1e21_V_per_m2": 4.37, "asymmetry": 0.79, "Vzz_axis": "at 77° to its shortest bond (to Ni)", "isotope": "17O", "quadrupole_coupling_size_MHz": 2.7, "highest_NQR_line_MHz": 0.74}, "O4": {"Vzz_1e21_V_per_m2": 6.32, "asymmetry": 0.83, "Vzz_axis": "along a", "isotope": "17O", "quadrupole_coupling_size_MHz": 3.91, "highest_NQR_line_MHz": 1.06}, "O5": {"Vzz_1e21_V_per_m2": 5.27, "asymmetry": 0.69, "Vzz_axis": "towards a neighbouring Ni", "isotope": "17O", "quadrupole_coupling_size_MHz": 3.26, "highest_NQR_line_MHz": 0.908}}}, "structure": {"cell": {"a": 3.28, "b": 13.552, "c": 10.466, "beta": 90.38}, "sites": [["Sr", "4a", 0, 0.1002, 0], ["Sr", "4a", 0.0013, 0.1394, 0.3716], ["Ni", "4a", 0.0118, 0.4624, 0.2231], ["Rh", "4a", 0.0117, 0.2122, 0.6532], ["O", "4a", 0.0023, 0.2782, 0.034], ["O", "4a", 0.0074, 0.3616, 0.6788], ["O", "4a", 0.0153, 0.0659, 0.6278], ["O", "4a", 0.0207, 0.3103, 0.2724], ["O", "4a", 0.4933, 0.004, 0.3929]], "relaxed_in": "r²SCAN+U (U = 2.4 eV on Ni)", "starting_structure": "a calculated one from the Alexandria database"}, "ground_state": {"method": "r²SCAN+U", "program": "our DFT code", "energy_above_hull_meV_per_atom": 107, "magnetic_order": "antiferromagnetic"}, "notes_on_the_results": {"notes": ["By Löwdin's projections, O1's p orbital along the axis of Vzz holds 1.76 electrons, and the two across it 1.56 each on average; O2's p orbital along the axis of Vzz holds 1.51 electrons, and the two across it 1.73 each on average; O4's p orbital along the axis of Vzz holds 1.55 electrons, and the two across it 1.69 each on average. These counts move charge from anions to cations, so they compare only between sites with like neighbours, and to about 0.03 electron. In our tests such counts followed large changes of a gradient, but not always those of about 10%.", "Where the asymmetry is near 1, Vzz's sign and axis say little.", "The remaining notes are on the crystal's structure and ground state.", "The crystal's relaxation began in space group Cmc2_1 with 18 atoms in the primitive cell, and didn't keep that symmetry.", "The electrons with a U may settle in several states, and this is the lowest that a search found in this cell.", "The crystal has moments on Rh, which has no U, and in our tests on such compounds so narrow a gap in r²SCAN+U was typically a seventh of HSE06's.", "The ground state leaves out spin–orbit coupling, which is strong on Rh, and can change or remove the moments, and with them the order and any gap."]}, "run_times": {"this_property": ["Our DFT code, r²SCAN+U single point with electric field gradients (18 atoms, 192 k-points, spin-polarised): 3.5 min on 16 vCPUs (Intel Xeon).", "Our DFT code, r²SCAN+U single point (18 atoms, 192 k-points, spin-polarised): 4.5 min on 16 vCPUs (Intel Xeon).", "Together these used 2.1 vCPU-hours."]}}